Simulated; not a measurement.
{"formula": "EuMnO3", "space_group": "Pnma", "property": "the elastic constants, and the bulk, shear and Young's moduli", "method": {"name": "small strains, starting from the crystal as relaxed in r²SCAN+D4", "program": "our DFT code", "run_in": "r²SCAN+D4", "as_run": ["Our DFT code strained the relaxed crystal, in r²SCAN+D4."], "in_general": "The cell is strained slightly along each independent direction, its atoms are relaxed, and the elastic constants are read from the stresses, in the ground state's own method and magnetic order. The moduli are Hill's means for a dense polycrystal at 0 K. They say how a perfect crystal gives at first, and nothing of when it yields or breaks. Our DFT code, VASP or ABINIT gives the forces and stresses, and our own scripts fit the constants to them. Outside our DFT code they also relax the atoms, and they correct VASP's stress for its cutoff.", "caveats": ["The ground state's runs didn't search the filling of the open d or f shell, so a state of lower energy, perhaps with a gap, may have been missed."]}, "notes": ["Our DFT code strained the relaxed crystal, in r²SCAN+D4."], "caution": "Some of these results are doubtful; see the notes after them.", "values": {"bulk_modulus_in_GPa": null, "shear_modulus_in_GPa": null, "Young's_modulus_in_GPa": null}, "structure": {"cell": {"a": 5.407, "b": 7.663, "c": 5.392}, "sites": [["Eu", "4c", 0.0309, 0.25, 0.4954], ["Mn", "4a", 0, 0, 0], ["O", "4c", 0.4901, 0.25, 0.5624], ["O", "8d", 0.214, 0.5324, 0.7144]], "relaxed_in": "r²SCAN+D4", "starting_structure": "a measured one from the Crystallography Open Database"}, "notes_on_the_results": {"notes": ["Stiffness: no reliable result. A strained cell lies 1.6 meV per atom higher than it would if its stress were linear in the strain, so the stresses give no reliable elastic constants. That can happen where a strain lets an open shell's orbitals or spins settle into another state, or where the crystal is near an instability.", "A linear fit to the stresses all the same gives, in GPa, C₁₁ = 266, C₁₂ = 127, C₁₃ = 125, C₂₂ = 295, C₂₃ = 150, C₃₃ = 301, C₄₄ = 102, C₅₅ = 63.0, C₆₆ = 107 (atoms relaxed under strains of about 2%, x along a and y in the plane of a and b). Hill's mean of those gives a bulk modulus of 184 GPa and a shear modulus of 83.4 GPa. These numbers may be far off, and don't count as results."]}, "run_times": {"this_calculation": ["Our DFT code, r²SCAN+D4 relaxation in a fixed cell for the elastic constants, 7 runs (20 atoms, 1,152 k-points, spin-polarised): from 9.4 min (4 steps) to 46 min (7 steps) on 16 vCPUs, summing to 2.6 h.", "dftd4, D4 dispersion coefficients under strain (20 atoms): 1 s on 4 vCPUs (Intel Xeon).", "Together these used 41 vCPU-hours."]}}